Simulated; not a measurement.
{"formula": "Ba2AgAl3Ge4", "space_group": "P-4m2", "property": "orbital make-up of the electronic states", "method": {"name": "r²SCAN, with Löwdin's projections of the states", "program": "our DFT code", "known_error": "In our tests on 61 crystals, our DFT code and VASP agreed within 0.05 eV on a centre and 1 point on a share nine times in ten, but another choice of orbitals often changes a share by 10 to 60% of itself, and typically moves a centre by 0.1 eV, or by 0.3 for an early metal's d and 0.7 for a metal's p."}, "notes": ["Our DFT code projects the states on free atoms' orbitals, made orthogonal by Löwdin's method, and our own script averages over energy, so counts and shares are approximate.", "A shell's centre is the mean energy of the middle 80% of its filled states, over all its element's atoms, and its marks are the means around their 10% and 90% points. Its count includes its share of the bonds, so a formally empty shell has one too.", "Energies are from the Fermi level, and states are counted down to −12 eV, or −17 for Ba 5p, Al 3p, Ge 4s and Ge 4p. A shell may have gaps between its marks, so its centre is a mean and needn't be a level. Weight in a distant band can pull a mark far out, and the centre too.", "Densities of states are of both spins, and are converged to about 5%, except beside narrow peaks and in dips. Those at the Fermi level are averaged over about 0.1 eV, so beside a steep edge they take in its tail.", "The rest of the states lies in shells that aren't named, such as most elements' outer s, or in no orbital, as between the atoms. Most metals' empty p shells aren't projected on, so their neighbours' counts and shares take in part of that weight.", "The empty d shell of Ba is projected on for the shares, and not for the counts.", "The d shell of Ba is wide enough to take in part of the neighbours' states, so its weight at the Fermi level can be too high.", "These states are calculated without spin–orbit coupling, which would split Ba 5p."], "values": {"filled_shells": {"Ba 5p": {"electrons_per_atom": 5.9, "centre_eV": -13.95, "lower_mark_eV": -14.1, "upper_mark_eV": -12.7}, "Ag 4d": {"electrons_per_atom": 9.8, "centre_eV": -5.07, "lower_mark_eV": -5.7, "upper_mark_eV": -3.9}, "Al 3p": {"electrons_per_atom": 2.1, "centre_eV": -4.45, "lower_mark_eV": -10.4, "upper_mark_eV": -1.3}, "Ge 4s": {"electrons_per_atom": 1.4, "centre_eV": -8.65, "lower_mark_eV": -10.5, "upper_mark_eV": -3.3}, "Ge 4p": {"electrons_per_atom": 3.3, "centre_eV": -3.0, "lower_mark_eV": -6.6, "upper_mark_eV": -0.8}}, "states_at_the_fermi_level_per_eV_per_atom": 0.2, "mean_states_per_eV_per_atom_in_ranges_from_the_fermi_level": {"−1.5 to 0 eV": 0.33, "−0.3 to 0 eV": 0.21, "0 to 0.3 eV": 0.22, "0 to 1.5 eV": 0.39}, "shares_at_the_fermi_level_percent": {"Ge 4p": 46, "Al 3p": 18, "Ba 5d": 12, "Ge 4s": 6, "Ag 4d": 2, "the rest": 16}, "states_at_the_fermi_level_per_eV_per_atom_of_its_element": {"Ba 5d": 0.13, "Ag 4d": 0.038, "Al 3p": 0.12, "Ge 4s": 0.03, "Ge 4p": 0.23}}, "structure": {"cell": {"a": 4.682, "c": 10.407}, "sites": [["Ba", "2g", 0, 0.5, 0.2519], ["Ag", "1a", 0, 0, 0], ["Al", "1b", 0.5, 0.5, 0], ["Al", "2g", 0, 0.5, 0.6186], ["Ge", "1c", 0.5, 0.5, 0.5], ["Ge", "1d", 0, 0, 0.5], ["Ge", "2g", 0, 0.5, 0.8656]], "relaxed_in": "r²SCAN", "starting_structure": "a calculated one from the Alexandria database"}, "ground_state": {"method": "r²SCAN", "program": "our DFT code", "energy_above_hull_meV_per_atom": 67, "magnetic_order": "none"}, "notes_on_the_results": {"notes": ["Within 1.5 eV of the Fermi level the density of states, per eV and atom and averaged over about 0.1 eV, is highest (0.53) at +0.90 eV. Within 1.5 eV of the Fermi level it is lowest (0.19) at +0.15 eV."]}, "run_times": {"this_property": ["Our DFT code, r²SCAN single point with density of states, 2 runs (10 atoms, 256 k-points, 1,372-point k-mesh for the density of states): 26 to 30 s each on 16 vCPUs (AMD EPYC).", "Of these, the runs added for the analysis of the shells (methods run: r²SCAN) used 6.9 vCPU-minutes.", "Of these, the runs added for the analysis of the Fermi level (methods run: r²SCAN) used 8.0 vCPU-minutes.", "A calculation may also rest on runs that weren't added for it."]}}